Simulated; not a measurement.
{"property": "core-level binding energies and their shifts (XPS)", "surface": "hydroxylated anatase TiO₂(001), with 4.7 terminal OH per nm²", "species": "What this step leaves on the surface.", "step": "Co-reactant's ligand exchange, on hydroxylated anatase TiO₂(001), with 4.7 terminal OH per nm²: first Ti(OEt)₄ monomer binds at O–H and loses OEt as EtOH; and in this step H₂O replaces the grafted group's OEt with OH, releasing EtOH", "equation": "O–Ti(OEt)₃* + H₂O → O–Ti(OH)(OEt)₂* + EtOH", "notation": "A star marks what is bound to the surface. The atoms before a grafted atom count the surface's hydrogens that its ligands have taken, and it may be bonded to more. OEt is ethoxo.", "molecules": ["Ti(OEt)₄, tetraethoxotitanium", "H₂O, water", "EtOH, ethanol"], "structure_from": "r²SCAN+rVV10 in our DFT code relaxed it, after a search with a learned potential. In that functional the step's energy is +0.26 eV, where a negative one is downhill. That doesn't show that the step occurs, and the product may have lower forms.", "series": ["Core levels after a step on several surfaces: first Ti(OEt)₄ monomer binds at X–H and loses OEt as EtOH; and in this step H₂O replaces the grafted group's OEt with OH, releasing EtOH, changing the surface", "Core levels after a step on hydroxylated anatase TiO₂(001), with 4.7 terminal OH per nm²: first TiL₄ binds at O–H and loses L as HL; and in this step H₂O replaces the grafted group's L with OH, releasing HL, changing the ligand L"], "slab": "The slab was cut from the bulk crystal, with 4 trilayers, of which the lowest 2 are held. Split water has opened every third row of its Ti–O–Ti bridges, at places that were sought with the learned potential PET-MAD and ranked in r²SCAN+rVV10. Its back has the same ending, which is held too. Here its cell has 81 O, 37 Ti, 22 H and 4 C in all, on 1.28 nm², which makes 0.78 of the added species per nm². The spacing of the opened rows is this cell's, and the slab leaves out the real clean face's reconstruction. One OH in six gives no hydrogen bond.", "definition": "A binding energy is the energy that takes one electron out of that atom's core shell, with the other electrons relaxed and the nuclei held, as in the main line of an X-ray photoelectron spectrum (XPS). It counts from the clean face's vacuum level, with the substrate's own lines held where they are on the clean face, as spectra are aligned in practice. A measured spectrum counts from the sample's Fermi level, and so lies several eV lower, so it's the distances between the lines here, the substrate's included, that compare with one. A shift is this line less the other, so that a positive one is a higher binding energy. Its initial-state part is the change in the depth of the shell's Kohn–Sham level without a hole, and its final-state part is the rest, which is negative where the hole is better screened. Satellites, multiplets and vibrations are left out.", "method": "Plane-wave PAW DFT in VASP 6.6.1, in r²SCAN, HSE06 and PBEsol, all on that one structure, with a cutoff of 450 eV, real-space projectors, Gaussian smearing of 0.05 eV, a shifted 2×2 mesh, and the Coulomb kernel cut off across the vacuum. The PAW files are O, Ti_sv, H and C. Each energy is the difference of two self-consistent total energies, with and without the hole (ΔSCF). The hole is spherical and has no spin, and the rest of the core is frozen. The runs have no spin. The electron leaves the slab. Our own classical correction turns the thin slab, with a hole in every cell, into a thick solid with one hole. It treats the hole as a charge in a layered dielectric (after Komsa and Pasquarello, Phys. Rev. Lett. 110, 095505, 2013), whose permittivity is the slab's own answer to a field in r²SCAN. With a hole the bands' fillings are held, with few or no empty bands, so VASP's warnings of too few bands and of their order are expected. The energy is minimised until a step gains under 3 meV, or for at most 16 steps (twice, if those still gain over 30), in PBEsol from the ground state's orbitals, and then in each other functional from the last one's. That aims at the state which grows out of the ground state, though where the hole pulls an empty level down, electrons can drift into it. HSE06 took one point of that mesh, plus r²SCAN's change from there to the whole mesh. Charges are Bader's, from critic2, and count the hole's own. They're only a rough guide to a shift, since a hole makes its atom's basin swell, and the border between two atoms of one element moves easily. So a species' gain of Bader electrons overstates what the hole draws from the slab, most of all where its atom is bonded to the surface. A bond here is a distance within about 0.4 Å of the sum of two covalent radii.", "scale": "The calculation gives only differences, so each functional is made to match one measured line of each element, which no shift depends on: Ti 2p3/2 at 453.8 eV from the Fermi level in titanium (as given by the X-Ray Data Booklet), with HSE06 made to match r²SCAN on TiCl4 gas instead; O 1s at 539.9 eV in H2O gas (as given by Ozaki et al., 2016); C 1s at 290.84 eV in CH4 gas (as given by Wang and Chong, 2025). ", "known_errors": "Our lab check was on OH, water and small molecules on oxides, half of them on TiO₂. r²SCAN missed 14 measured shifts between two lines of one element in one sample by 0.30 eV on average, or 11% of their mean size (HSE06 by 0.31 eV and PBEsol by 0.29 eV), and by 1.1 at most, and had the right sign in 14 of the 14 of 0.2 eV or more. It missed 4 distances between lines of unlike elements by 0.34 eV on average, or 0.16% (HSE06 by 0.26 eV and PBEsol by 0.53 eV), and by 0.5 at most. That met our own marks. It had no case like this one, with such a species on this sort of substrate, so these values' errors may be larger. A transition metal's own line in a compound is less sure: r²SCAN missed 6 measured shifts of Ti, Cr, Fe and Co between gases by 0.45 eV on average, or 18% (HSE06 by 0.30 eV). The scale of Ti is set in a metallic crystal, and carries over to other materials less well. On such scales r²SCAN's binding energies of gases were off from measurements by -0.1 to +0.1 eV for Sn, -1.2 to -0.3 eV for Ti, -1.1 to -0.3 eV for Cr, +0.3 to +0.4 eV for Fe and +0.2 to +0.9 eV for Co (at most 0.3%), and no other element was tested. A distance between such a line and another element's has that error too, and shifts between like compounds should be surer. On the molecules by which we chose the PAW files, r²SCAN's shifts differed on average from those of all-electron PySCF, whose whole core relaxes, by 0.09 eV for Ti (3%; 3 molecules; 0.10 eV in the final-state part alone), 0.03 eV for O (2%; 8 molecules; 0.05 eV in the final-state part alone) and 0.05 eV for C (1%; 10 molecules; 0.03 eV in the final-state part alone). In tests on a few insulators and semiconductors, a line moved by 0.03 eV on average and 0.16 at most with the holes twice as far apart, at the same coverage (21 holes, in PBEsol); by 0.03 eV on average and 0.10 at most with a thicker slab (9 holes, in PBEsol); by 0.01 eV on average and 0.08 at most with a finer k-mesh (15 holes, in PBEsol); by 0.03 eV on average and 0.13 at most with a cutoff of 600 eV and exact projectors (9 holes, in r²SCAN). Between our thin slabs of one compound, the distance of the substrate's own lines from each other varies by up to about 0.4 eV (0.7 in SrTiO₃). No shift of a surface species from a free molecule was checked against measurements, and such a one also has the error of the face's vacuum level. The lines are for this coverage, and include the field of the species in the other cells. In three PBEsol tests outside metals, a quarter of the coverage moved a line by 0.14 to 0.37 eV, or 14 to 27% of the species' change to the vacuum level. A line also depends on its structure: bonds 0.02 Å shorter moved one molecule's Hf 4f by 0.22 eV.", "substrate": {"about": "Its own lines are of a hole on one atom near the clean slab's middle, which is only 5 Å under its outermost atoms, moved by their initial-state shifts to the mean of that element's atoms there.", "binding_energy_eV": {"Ti 2p3/2": {"r²SCAN": 463.5, "HSE06": 463.84, "PBEsol": 463.03}, "O 1s": {"r²SCAN": 535.65, "HSE06": 535.76, "PBEsol": 535.69}}, "standard_deviation_of_those_atoms'_levels_in_r²SCAN_eV": {"Ti": 0.06, "O": 0.12}, "electronic_permittivity_in_the_slab's_middle_in_r²SCAN": 5.7, "change_of_the_vacuum_level_from_the_clean_face's_in_r²SCAN_eV": -0.42}, "lines": [{"line": "Ti 2p3/2", "atom": "Ti1", "which_is": "Ti in C4H11O3Ti, bonded to 3 O, and to 2 O of the surface", "atoms_like_it_with_itself": 1, "bond_lengths_ang": {"O": [1.78, 1.81, 1.98], "surface O": [1.84, 2.13]}, "height_over_the_clean_face's_outermost_heavy_atom_ang": 0.9, "binding_energy_eV": {"r²SCAN": 462.83, "HSE06": 463.03, "PBEsol": 462.44}, "shifts": [{"from": "the substrate's own line", "eV": {"r²SCAN": -0.67, "HSE06": -0.81, "PBEsol": -0.59}, "initial-state_part_in_r²SCAN_eV": -1.18, "final-state_part_in_r²SCAN_eV": 0.51}, {"from": "free Ti(OEt)4's Ti bonded to 4 O", "eV": {"r²SCAN": 0.38, "HSE06": 0.39, "PBEsol": 0.32}, "initial-state_part_in_r²SCAN_eV": 1.53, "final-state_part_in_r²SCAN_eV": -1.15}], "in_r²SCAN": {"bader_charge_without_and_with_the_hole_e": [2.26, 2.06], "species'_gain_of_bader_electrons_with_the_hole": 0.5, "correction_for_the_hole's_images_already_included_eV": 2.74}}, {"line": "O 1s", "atom": "O2", "which_is": "O in C4H11O3Ti, bonded to C and Ti, and to Ti of the surface", "atoms_like_it_with_itself": 1, "bond_lengths_ang": {"C": [1.45], "Ti": [1.98], "surface Ti": [2.0]}, "height_over_the_clean_face's_outermost_heavy_atom_ang": 0.4, "binding_energy_eV": {"r²SCAN": 537.0, "HSE06": 537.07, "PBEsol": 537.05}, "shifts": [{"from": "the substrate's own line", "eV": {"r²SCAN": 1.34, "HSE06": 1.32, "PBEsol": 1.37}, "initial-state_part_in_r²SCAN_eV": 0.49, "final-state_part_in_r²SCAN_eV": 0.85}, {"from": "free Ti(OEt)4's O bonded to C and Ti", "eV": {"r²SCAN": 0.44, "HSE06": 0.51, "PBEsol": 0.39}, "initial-state_part_in_r²SCAN_eV": 1.78, "final-state_part_in_r²SCAN_eV": -1.34}], "in_r²SCAN": {"bader_charge_without_and_with_the_hole_e": [-1.17, -0.73], "species'_gain_of_bader_electrons_with_the_hole": 0.29, "correction_for_the_hole's_images_already_included_eV": 2.67}}, {"line": "C 1s", "atom": "C3", "which_is": "C in C4H11O3Ti, bonded to 2 H, O and C", "atoms_like_it_with_itself": 2, "bond_lengths_ang": {"H": [1.1, 1.1], "O": [1.41], "C": [1.51]}, "height_over_the_clean_face's_outermost_heavy_atom_ang": 2.9, "binding_energy_eV": {"r²SCAN": 291.53, "HSE06": 291.59, "PBEsol": 291.51}, "shifts": [{"from": "free Ti(OEt)4's C bonded to 2 H, O and C", "eV": {"r²SCAN": -0.29, "HSE06": -0.29, "PBEsol": -0.3}, "initial-state_part_in_r²SCAN_eV": 0.68, "final-state_part_in_r²SCAN_eV": -0.97}], "in_r²SCAN": {"bader_charge_without_and_with_the_hole_e": [0.58, -0.53], "species'_gain_of_bader_electrons_with_the_hole": 0.18, "correction_for_the_hole's_images_already_included_eV": 3.03}}, {"line": "O 1s", "atom": "O4", "which_is": "O in C4H11O3Ti, bonded to H and Ti", "atoms_like_it_with_itself": 1, "bond_lengths_ang": {"H": [0.98], "Ti": [1.81]}, "hydrogen_bonds": ["accepted from O, 1.99 Å from the H", "donated to O, 1.80 Å from the H"], "height_over_the_clean_face's_outermost_heavy_atom_ang": 1.4, "binding_energy_eV": {"r²SCAN": 536.5, "HSE06": 536.54, "PBEsol": 536.49}, "shifts": [{"from": "the substrate's own line", "eV": {"r²SCAN": 0.85, "HSE06": 0.78, "PBEsol": 0.8}, "initial-state_part_in_r²SCAN_eV": -0.37, "final-state_part_in_r²SCAN_eV": 1.22}, {"from": "free H2O's O bonded to 2 H", "eV": {"r²SCAN": -3.4, "HSE06": -3.36, "PBEsol": -3.41}, "initial-state_part_in_r²SCAN_eV": 0.33, "final-state_part_in_r²SCAN_eV": -3.73}], "in_r²SCAN": {"bader_charge_without_and_with_the_hole_e": [-1.24, -0.77], "species'_gain_of_bader_electrons_with_the_hole": 0.25, "correction_for_the_hole's_images_already_included_eV": 2.74}}, {"line": "O 1s", "atom": "O5", "which_is": "O in C4H11O3Ti, bonded to C and Ti", "atoms_like_it_with_itself": 1, "bond_lengths_ang": {"C": [1.41], "Ti": [1.78]}, "height_over_the_clean_face's_outermost_heavy_atom_ang": 2.4, "binding_energy_eV": {"r²SCAN": 536.46, "HSE06": 536.47, "PBEsol": 536.57}, "shifts": [{"from": "the substrate's own line", "eV": {"r²SCAN": 0.81, "HSE06": 0.71, "PBEsol": 0.89}, "initial-state_part_in_r²SCAN_eV": -0.22, "final-state_part_in_r²SCAN_eV": 1.03}, {"from": "free Ti(OEt)4's O bonded to C and Ti", "eV": {"r²SCAN": -0.09, "HSE06": -0.1, "PBEsol": -0.09}, "initial-state_part_in_r²SCAN_eV": 1.08, "final-state_part_in_r²SCAN_eV": -1.17}], "in_r²SCAN": {"bader_charge_without_and_with_the_hole_e": [-1.11, -0.68], "species'_gain_of_bader_electrons_with_the_hole": 0.27, "correction_for_the_hole's_images_already_included_eV": 2.88}}, {"line": "C 1s", "atom": "C6", "which_is": "C in C4H11O3Ti, bonded to 3 H and C", "atoms_like_it_with_itself": 2, "bond_lengths_ang": {"H": [1.09, 1.09, 1.09], "C": [1.51]}, "height_over_the_clean_face's_outermost_heavy_atom_ang": 2.9, "binding_energy_eV": {"r²SCAN": 289.93, "HSE06": 289.95, "PBEsol": 289.93}, "shifts": [{"from": "free Ti(OEt)4's C bonded to 3 H and C", "eV": {"r²SCAN": -0.46, "HSE06": -0.46, "PBEsol": -0.46}, "initial-state_part_in_r²SCAN_eV": 0.4, "final-state_part_in_r²SCAN_eV": -0.86}], "in_r²SCAN": {"bader_charge_without_and_with_the_hole_e": [0.12, -1.07], "species'_gain_of_bader_electrons_with_the_hole": 0.12, "range_of_the_like_atoms'_initial-state_shifts_from_this_one_eV": [0.0, 0.2], "correction_for_the_hole's_images_already_included_eV": 3.08}}, {"line": "O 1s", "atom": "O7", "which_is": "surface O bonded to H and 2 Ti, and to Ti of the species", "atoms_like_it_with_itself": 1, "bond_lengths_ang": {"H": [0.97], "Ti": [2.08, 2.44], "species Ti": [2.13]}, "height_over_the_clean_face's_outermost_heavy_atom_ang": -1.2, "binding_energy_eV": {"r²SCAN": 536.98, "HSE06": 537.09, "PBEsol": 536.9}, "shifts": [{"from": "the substrate's own line", "eV": {"r²SCAN": 1.33, "HSE06": 1.33, "PBEsol": 1.21}, "initial-state_part_in_r²SCAN_eV": 0.19, "final-state_part_in_r²SCAN_eV": 1.14}], "in_r²SCAN": {"bader_charge_without_and_with_the_hole_e": [-1.32, null], "correction_for_the_hole's_images_already_included_eV": 2.51}}, {"line": "Ti 2p3/2", "atom": "Ti8", "which_is": "surface Ti bonded to 5 O, and to O of the species", "atoms_like_it_with_itself": 1, "bond_lengths_ang": {"O": [1.81, 1.91, 1.98, 2.03, 2.08], "species O": [2.0]}, "height_over_the_clean_face's_outermost_heavy_atom_ang": -1.5, "binding_energy_eV": {"r²SCAN": 463.36, "HSE06": 463.68, "PBEsol": 462.9}, "shifts": [{"from": "the substrate's own line", "eV": {"r²SCAN": -0.14, "HSE06": -0.16, "PBEsol": -0.13}, "initial-state_part_in_r²SCAN_eV": -0.21, "final-state_part_in_r²SCAN_eV": 0.07}], "in_r²SCAN": {"bader_charge_without_and_with_the_hole_e": [2.33, 2.11], "correction_for_the_hole's_images_already_included_eV": 2.46}}, {"line": "O 1s", "atom": "O9", "which_is": "surface O bonded to Ti, and to Ti of the species", "atoms_like_it_with_itself": 1, "bond_lengths_ang": {"Ti": [1.78], "species Ti": [1.84]}, "height_over_the_clean_face's_outermost_heavy_atom_ang": 0.3, "binding_energy_eV": {"r²SCAN": 535.34, "HSE06": 535.39, "PBEsol": 535.42}, "shifts": [{"from": "the substrate's own line", "eV": {"r²SCAN": -0.31, "HSE06": -0.36, "PBEsol": -0.27}, "initial-state_part_in_r²SCAN_eV": -0.56, "final-state_part_in_r²SCAN_eV": 0.25}], "in_r²SCAN": {"bader_charge_without_and_with_the_hole_e": [-1.06, -0.69], "correction_for_the_hole's_images_already_included_eV": 2.6}}, {"line": "Ti 2p3/2", "atom": "Ti10", "which_is": "surface Ti bonded to 6 O", "atoms_like_it_with_itself": 1, "bond_lengths_ang": {"O": [1.78, 1.79, 1.97, 2.01, 2.15, 2.44]}, "height_over_the_clean_face's_outermost_heavy_atom_ang": -1.4, "binding_energy_eV": {"r²SCAN": 463.1, "HSE06": 463.35, "PBEsol": 462.68}, "shifts": [{"from": "the substrate's own line", "eV": {"r²SCAN": -0.4, "HSE06": -0.49, "PBEsol": -0.36}, "initial-state_part_in_r²SCAN_eV": -0.62, "final-state_part_in_r²SCAN_eV": 0.22}], "in_r²SCAN": {"bader_charge_without_and_with_the_hole_e": [2.29, 2.09], "correction_for_the_hole's_images_already_included_eV": 2.5}}], "agreement_of_the_functionals": {"shifts_whose_sign_they_agree_on": 13, "shifts_whose_sign_they_disagree_on": 0, "other_shifts_within_0.1_eV_of_zero_in_one_or_more": 1, "their_mean_span": "0.08 eV, or 11% of the shifts' mean size"}, "clean_face's_top_atoms'_binding_energies_in_r²SCAN_eV": ["O bonded to H and Ti, 0.1 Å deep: 536.17", "O bonded to H and Ti, 0.1 Å deep: 536.97", "Ti bonded to 5 O, 1.7 Å deep: 463.21", "O bonded to 2 Ti, 0.9 Å deep: 535.73", "O bonded to 3 Ti, 1.9 Å deep: 535.79", "O bonded to 3 Ti, 3.5 Å deep: 535.63"], "structure": {"about": "In Å, with z along the outward normal. The atoms with lines are numbered, and the rest of the species and the slab's nearest atoms follow.", "cell_ang": [[11.325, 0.0, 0.0], [0.0, 11.325, 0.0], [0.0, 0.0, 25.0]], "atoms": ["Ti1 0.00 0.00 0.00", "O2 -0.63 -1.81 -0.50", "C3 -2.23 0.40 2.03", "O4 1.74 -0.12 0.48", "O5 -0.97 0.05 1.49", "C6 -2.42 1.90 2.06", "O7 0.16 -0.20 -2.11", "Ti8 -0.19 -2.23 -2.41", "O9 -0.28 1.74 -0.54", "Ti10 -0.19 2.22 -2.26", "H -2.37 2.31 1.05", "H -1.64 2.37 2.66", "H -3.39 2.15 2.49", "H -2.29 -0.02 3.04", "H -3.02 -0.07 1.43", "C -0.17 -3.34 1.32", "C -1.23 -2.74 0.42", "H 0.59 -3.86 0.72", "H -0.63 -4.07 1.99", "H 0.31 -2.57 1.92", "H -1.74 -3.51 -0.17", "H -1.98 -2.20 0.99", "H 2.35 -0.80 0.10", "H 1.07 -0.04 -2.40", "O -0.16 3.99 -1.97", "O 3.67 -1.33 -0.99", "O -0.10 -3.97 -1.92", "O -2.04 -2.15 -2.89", "O -2.07 1.94 -2.78", "O 1.74 -2.15 -2.87", "H 3.06 1.17 -0.28", "H 3.94 -0.37 -1.01", "O 1.73 1.95 -2.78", "O -0.16 -1.99 -4.42", "O -0.17 1.88 -4.38", "H -3.95 -0.32 -0.93", "O 3.81 1.25 -0.91", "O -3.92 -4.06 -1.77", "O -3.89 -1.31 -0.99", "O -4.17 1.23 -0.91", "Ti -2.04 -1.93 -4.83", "Ti 1.73 -1.94 -4.82", "Ti -2.01 1.82 -4.80", "H -5.07 1.31 -0.54", "Ti 1.69 1.82 -4.80", "Ti 3.63 -2.39 -2.43", "Ti -3.94 -2.36 -2.40"]}, "run_times": ["the ground state of a slab in VASP, in PBEsol and then r²SCAN, with its answer to a field (144 atoms): 1,669 s on 16 vCPUs (AMD EPYC).", "the ground state of a slab in VASP, in PBEsol and then r²SCAN and then HSE06 (144 atoms): 3,311 s on 16 vCPUs (Intel Xeon).", "a core hole of a slab in VASP, in PBEsol and then r²SCAN, 10 runs (144 atoms): 680 to 1,184 s each on 16 vCPUs (AMD EPYC, Intel Xeon).", "a core hole of a slab in VASP, in PBEsol and then r²SCAN and then HSE06, 10 runs (144 atoms): 2,186 to 4,081 s each on 16 vCPUs (AMD EPYC, Intel Xeon)."]}